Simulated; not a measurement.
{"formula": "Zr3NiPt2Zn3", "space_group": "P-62m", "property": "electric field gradients and quadrupole couplings", "method": {"name": "r²SCAN", "program": "our DFT code", "known_error": "These runs use's own PAW data, which differ from the ground state's."}, "notes": ["The gradients are for atoms at rest. Vzz is the tensor's principal value of largest size. A coupling is the size of eQVzz/h, for the isotope's tabulated quadrupole moment Q (Stone, IAEA, INDC(NDS)-0833, 2021).", "Spin–orbit coupling is left out, which can move the gradients at and beside Pt. In our tests it moved some heavy elements' by next to nothing, and Bi's in Bi₂Se₃ by over half.", "We haven't compared a gradient at Pt with measurement, so the known error doesn't cover it."], "caution": "Some of these results are doubtful; see the notes after them.", "structure": {"cell": {"a": 7.057, "c": 3.502}, "sites": [["Zr", "3f", 0.3969, 0, 0], ["Ni", "1a", 0, 0, 0], ["Pt", "2d", "1/3", "2/3", 0.5], ["Zn", "3g", 0.752, 0, 0.5]], "relaxed_in": "r²SCAN", "starting_structure": "a calculated one from the Open Quantum Materials Database"}, "values": {"sites": {"Zr": {"Vzz_1e21_V_per_m2": -3.83, "asymmetry": 0.87, "isotope": "91Zr", "quadrupole_coupling_size_MHz": 16.3, "highest_NQR_line_MHz": 4.4}, "Ni": {"Vzz_1e21_V_per_m2": 1.13, "asymmetry": 0.0, "isotope": "61Ni", "quadrupole_coupling_size_MHz": 4.42, "highest_NQR_line_MHz": 2.21}, "Pt": {"Vzz_1e21_V_per_m2": 30.9, "asymmetry": 0.0, "Vzz_axis": "along c"}, "Zn": {"Vzz_1e21_V_per_m2": 0.58, "asymmetry": 0.73, "isotope": "67Zn", "quadrupole_coupling_size_MHz": 1.71, "highest_NQR_line_MHz": 0.472}}}, "ground_state": {"method": "r²SCAN", "program": "our DFT code", "energy_above_hull_meV_per_atom": 9, "magnetic_order": "none"}, "notes_on_the_results": {"notes": ["By Löwdin's projections in our DFT code, Pt's d orbitals hold 8.96 electrons, and dxy + dx²−y² − (dxz + dyz)/2 − dz² is +0.03, with z along the axis of Vzz. These counts move charge from anions to cations, so they compare only between sites with like neighbours, and to about 0.03 electron. A positive imbalance makes Vzz more positive, but uneven p orbitals, which aren't counted, often outweigh it.", "The gradient at Pt is what is left of large parts that cancel.", "The gradient at Ni is less sure than the known error says. In our repeats of gradients over 0.3 × 10²¹ V/m² that passed our other checks, our DFT code's and VASP's sizes differed by over a quarter at 17 of 48 sites of Ni, against 4% of the sites of most other elements.", "At Zr, Ni and Zn, a coarser mesh of k-points may change the gradient by up to a quarter, or by 0.04 × 10²¹ V/m² where it is small.", "Where the asymmetry is near 1, Vzz's sign and axis say little."]}, "run_times": {"this_property": ["Our DFT code, r²SCAN single point with electric field gradients (9 atoms, 3,312 k-points): 2.3 min on 4 vCPUs (Intel Xeon).", "Our DFT code, r²SCAN single point with electric field gradients on a coarser k-mesh as a check (9 atoms, 1,458 k-points): 26 s on 4 vCPUs (Intel Xeon).", "Our DFT code, r²SCAN single point (9 atoms, 686 k-points): 26 s on 4 vCPUs (AMD EPYC).", "Together these used 13 vCPU-minutes."]}}